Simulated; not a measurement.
{"title": "Electromigration: the electrons' wind on Ti as it jumps into a vacancy of TiSi", "method": "Plane-wave PAW DFT, at 570 eV with a Fermi–Dirac smearing of 0.1 eV and no spin–orbit coupling, in a cell of 128 sites at the cold lattice. r²SCAN relaxed this named jump's ends, from shaken starts, and its path, by a nudged elastic band of five images that also tried three routes to the side, and searched its start and top for lower electronic states. Other routes through the crystal weren't searched here. On a spline through that band, and with no further relaxation, 13 images gave self-consistent Hamiltonians on 4×4×4 k-points, which the program projected on s, p and d orbitals on 2×2×2. The highest energy is that of a parabola through the top three. The wind is from our own script, and not from that program. It sets each Hamiltonian into the infinite crystal, solves for the scattered waves at the Fermi level (broadened by 0.06 eV) to all orders, fills them as a current would with one relaxation time for all, and sums their work on the atom and its yielding neighbours. Between images it interpolates the Hamiltonians by a cubic, and takes more points of that wherever the force peaks. PBEsol, RPBE and LAK take the same path, scaled to each one's own volume of the crystal, and start from the same spin state. This is a jump in the bulk, whereas atoms in a thin line mostly move along its boundaries and faces. LAK's energies aren't given.", "our tests": "From cells of 64 sites to ones of 108 or 125, r²SCAN's K changed by 1 to 11% for the own atoms of Al, Cu and Mo, by 9 µΩ·cm (over half of a value near zero) for Rh's, and by 40% for Ni in NiAl. From about 100 sites to twice as many, it changed by 7% for that jump and by 4% for one of Al in CuAl2. Twice as many images changed it by 2% or less for Mn in Cu and Nb in Al3Nb, by 3 and 12 µΩ·cm (17% and nearly all, of values near zero) for Ir in IrAl and Rh in RhSi, and by 6 to 48% for Co in Cu, Rh, Ir, W and Co2Si, whose electronic state seems to switch on the way. A band of 11 images changed it by at most 5% in five crooked jumps, and twice the broadening raised Mo's by 11%. On unrelaxed jumps in PBEsol, a rough second route through the program's own linear response gave the force at the top within about 15% in Cu and Al and 35% in Mo. The single relaxation time is untested, and matters most where electrons and holes nearly cancel.", "lab check": "This method missed its lab check. Against 14 firmly measured effective charges times resistivities, nearly all in noble or simple metals, the main method had the wrong sign in 1 (sodium, whose cold cell distorted), and erred by a factor of 1.7 on average, with a wrong sign counted as tenfold. Against 14 less certain ones it had the wrong sign in 4, and the factor was 3.3. In transition metals its sign was wrong in 3 of 4. Most measurements include the direct force, and laboratories differ severalfold. We found none for Ru, Mo, Rh, Ir, W or a compound.", "host": {"formula": "TiSi", "structure": "FeB type", "space group": "Pnma (62)", "a, b and c in r²SCAN, Å": [6.508, 3.631, 4.991]}, "jump": {"sites": "from the Ti site to another", "length, Å": 3.23, "in units of a, b and c": [0.15, 0.5, 0.5], "its path, in r²SCAN": "With its copies this jump leads only within layers. By itself it then carries matter only that way, so K along the jump needn't be that of the drift."}, "result": {"about": "K is the current's work over the whole jump, divided by the jump's length, the charge e and the current density. It's negative where the atom is pushed along the electrons' flow, towards the anode, and K over the metal's resistivity is the wind's part of this jump's effective charge Z*. The field's direct force isn't in it. An element's measured Z* combines all the jumps that carry it through the crystal, and a solute's also has the flow of vacancies around it.", "the wind's coefficient K, in µΩ·cm, for a current along the jump": {"r²SCAN": -134, "PBEsol": -128, "RPBE": -139, "LAK": -138}, "K with the Fermi level 0.05 eV lower and higher, in r²SCAN": [-169, -119], "direction": "As calculated, with the current along the jump, the wind pushes it along the electrons' flow in each method, and their range is 8% of their mean. K's real sign may be the opposite, since this method often had the wrong sign against the few, uncertain measurements in transition metals. This record's doubts may reach the sign too.", "K for other currents, over the jump's length in their direction, in r²SCAN": {"along b": -147, "along c": -85}, "the size of its mean force at 10 MA/cm², in r²SCAN, eV/µm": 0.13, "the highest energy over the start, with no current, eV": {"r²SCAN": 3.51, "PBEsol": 3.54, "RPBE": 3.27}, "rates": {"about": "The common logarithm of (kT/h) exp(−E/kT), per second, for this jump once the vacancy is there, with the highest energy as E. The prefactor is assumed, so it may be a power of ten or two off. In our tests, larger cells changed such barriers by up to 7%, or by up to about 2.5 powers of ten at 105 °C.", "105 °C": {"r²SCAN": -33.9, "PBEsol": -34.3, "RPBE": -30.7}, "400 °C": {"r²SCAN": -13.1, "PBEsol": -13.4, "RPBE": -11.3}}}, "along the path, in r²SCAN": {"the atom's progress along the jump at each image, Å": [-0.03, 0.17, 0.4, 0.68, 0.99, 1.3, 1.61, 1.92, 2.23, 2.54, 2.82, 3.05, 3.26], "energy at each image, eV": [0.0, 0.21, 0.81, 1.74, 2.71, 3.32, 3.51, 3.32, 2.68, 1.74, 0.84, 0.22, 0.0], "K in each stretch between images, µΩ·cm": [264, 332, 126, -333, -433, -352, -511, -534, -182, 205, 219, 82], "its nearest atoms in r²SCAN, Å": {"at the start": ["1 Si at 2.55", "4 Si at 2.57", "1 Si at 2.70", "1 Si at 2.72"], "at the top": ["1 Si at 2.34", "1 Si at 2.41", "1 Si at 2.54", "1 Ti at 2.69", "1 Si at 2.72", "1 Ti at 2.76"]}, "the whole defect's resistivity, µΩ·cm per at.%": {"by our script, with Ziman's formula, along the jump": {"at the start": 105.0, "at the middle image": 169.0}, "at the start, as a mean over directions": {"by that formula": 108.0, "by the program's own solver, in r²SCAN": 117.0}}}, "doubts": ["Some of these results are doubtful; see the notes after them."], "series": ["The electrons' wind on the host atoms in conductors for wiring"], "structures, in r²SCAN": {"crystal": {"primitive vectors, Å": [[0.0, 3.6313, 0.0], [0.0, 0.0, 4.9906], [6.5078, 0.0, 0.0]], "atoms, Å": ["Ti 4.3989 0.9078 1.8552", "Ti 2.1089 2.7234 3.1354", "Ti 5.3628 2.7234 4.3505", "Ti 1.145 0.9078 0.6401", "Si 3.5399 0.9078 4.2686", "Si 2.9679 2.7234 0.722", "Si 6.2218 2.7234 1.7733", "Si 0.286 0.9078 3.2173"], "supercell, in primitive vectors": [[0, 0, 2], [2, 2, 1], [-2, 2, -1]]}, "the jump's two sites, Å": [[4.3989, 0.9078, 1.8552], [5.3628, 2.7235, 4.3505]], "the atom and its nearest at the start, from its first site": ["Ti -0.005 -0.017 -0.024", "Si -1.434 -1.816 -1.134", "Si -0.755 0.056 2.428", "Si 1.844 -1.797 -0.06", "Si 1.793 1.816 -0.076", "Si -1.432 1.816 -1.126", "Si -0.865 0.001 -2.583", "Si 2.301 0.064 1.421", "Ti -2.287 -1.802 1.287", "Ti 0.966 -1.809 -2.484", "Ti -2.296 1.817 1.286", "Ti 0.965 1.816 -2.503", "Ti 0.96 -1.831 2.495", "Ti -3.255 0.002 -1.219", "Ti 3.256 0.012 -1.211", "Ti 0.008 -3.62 0.003", "Ti -0.005 3.649 -0.024", "Si -4.108 0.003 1.364", "Si 2.4 -0.002 -3.627", "Si -0.754 3.577 2.428", "Si -0.868 -3.631 2.412"], "the atom and its nearest at the top, from its first site": ["Ti 0.203 1.216 1.133", "Si -1.081 -0.114 2.569", "Si 2.062 1.904 -0.232", "Si 2.43 0.022 1.349", "Ti -2.41 1.826 1.327", "Si -1.366 1.762 -1.024", "Ti 0.066 3.698 -0.074", "Si -0.756 3.56 2.372", "Si 2.325 3.572 1.403", "Si -1.427 1.819 3.854", "Ti 0.928 -1.77 2.487", "Si 1.728 -1.747 -0.068", "Ti 0.967 1.814 -2.49", "Ti -2.35 -1.857 1.285", "Si -0.845 -0.011 -2.556", "Si -1.353 -1.776 -1.082", "Ti -0.036 -0.016 5.003", "Si 1.799 1.816 4.848", "Ti 3.299 -0.04 -1.244", "Ti 4.282 1.839 1.271", "Ti 3.281 0.006 3.767"]}, "notes_on_the_results": {"doubts": ["This crystal has few carriers, and our tests were in good metals, so K may be far off."]}, "run_times": ["r²SCAN relaxation of the perfect crystal (8 atoms): 20 s on 8 vCPUs (AMD EPYC).", "r²SCAN relaxations and nudged elastic band in the DFT code (127 atoms): 4,597 s on 16 vCPUs (AMD EPYC).", "r²SCAN single points along a jump, with their models in local orbitals, in the DFT code (127 atoms): 9,542 s on 32 vCPUs (Intel Xeon).", "PBEsol stresses of the perfect crystal, for its volume, in the DFT code (8 atoms): 35 s on 8 vCPUs (AMD EPYC).", "PBEsol single points along a jump, with their models in local orbitals, in the DFT code (127 atoms): 4,832 s on 32 vCPUs (Intel Xeon).", "RPBE stresses of the perfect crystal, for its volume, in the DFT code (8 atoms): 35 s on 8 vCPUs (AMD EPYC).", "RPBE single points along a jump, with their models in local orbitals, in the DFT code (127 atoms): 13,695 s on 32 vCPUs (Intel Xeon).", "LAK stresses of the perfect crystal, for its volume, in the DFT code (8 atoms): 43 s on 8 vCPUs (AMD EPYC).", "LAK single points along a jump, with their models in local orbitals, in the DFT code (127 atoms): 12,218 s on 32 vCPUs (Intel Xeon).", "r²SCAN residual resistivity in the DFT code (127 atoms): 457 s on 16 vCPUs (AMD EPYC)."]}